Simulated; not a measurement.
{"formula": "Co3Cu2Ga8", "space_group": "Cmmm", "property": "orbital make-up of the electronic states", "method": {"name": "r²SCAN, with Löwdin's projections of the states", "program": "our DFT code", "known_error": "In our tests on 61 crystals, our DFT code and VASP agreed within 0.05 eV on a centre and 1 point on a share nine times in ten, but another choice of orbitals often changes a share by 10 to 60% of itself, and typically moves a centre by 0.1 eV, or by 0.3 for an early metal's d and 0.7 for a metal's p."}, "notes": ["Our DFT code projects the states on free atoms' orbitals, made orthogonal by Löwdin's method, and our own script averages over energy, so counts and shares are approximate.", "A shell's centre is the mean energy of the middle 80% of its filled states, over all its element's atoms, and its marks are the means around their 10% and 90% points. Its count includes its share of the bonds, so a formally empty shell has one too.", "Energies are from the Fermi level, and states are counted down to −12 eV, or −17 for Ga 4s and Ga 4p. A shell may have gaps between its marks, so its centre is a mean and needn't be a level. Weight in a distant band can pull a mark far out, and the centre too.", "Densities of states are of both spins, and are converged to about 5%, except beside narrow peaks and in dips. Those at the Fermi level are averaged over about 0.1 eV, so beside a steep edge they take in its tail.", "The rest of the states lies in shells that aren't named, such as most elements' outer s, or in no orbital, as between the atoms. Most metals' empty p shells aren't projected on, so their neighbours' counts and shares take in part of that weight.", "The remaining notes are on the crystal's structure and ground state.", "r²SCAN puts the magnetic metals Cr, Fe and Co too low in energy beside many of their compounds, so one that has been made can seem unstable, most of all where that element is among its competing phases."], "structure": {"cell": {"a": 8.016, "b": 11.387, "c": 4.025}, "sites": [["Co", "2a", 0, 0, 0], ["Co", "4h", 0.2404, 0, 0.5], ["Cu", "4i", 0, 0.2459, 0], ["Ga", "4j", 0, 0.1268, 0.5], ["Ga", "4j", 0, 0.3832, 0.5], ["Ga", "8p", 0.2386, 0.3799, 0]], "relaxed_in": "r²SCAN", "starting_structure": "a calculated one from the Alexandria database"}, "values": {"filled_shells": {"Co 3d": {"electrons_per_atom": 8.0, "centre_eV": -1.6, "lower_mark_eV": -3.5, "upper_mark_eV": -0.6}, "Cu 3d": {"electrons_per_atom": 9.7, "centre_eV": -4.07, "lower_mark_eV": -5.1, "upper_mark_eV": -2.9}, "Ga 4s": {"electrons_per_atom": 1.1, "centre_eV": -6.92, "lower_mark_eV": -10.2, "upper_mark_eV": -2.5}, "Ga 4p": {"electrons_per_atom": 2.2, "centre_eV": -4.02, "lower_mark_eV": -8.8, "upper_mark_eV": -0.9}}, "states_at_the_fermi_level_per_eV_per_atom": 0.35, "mean_states_per_eV_per_atom_in_ranges_from_the_fermi_level": {"−1.5 to 0 eV": 0.86, "−0.3 to 0 eV": 0.39, "0 to 0.3 eV": 0.36, "0 to 1.5 eV": 0.33}, "shares_at_the_fermi_level_percent": {"Co 3d": 45, "Ga 4p": 35, "Ga 4s": 10, "Cu 3d": 4, "the rest": 6}, "states_at_the_fermi_level_per_eV_per_atom_of_its_element": {"Co 3d": 0.67, "Cu 3d": 0.093, "Ga 4s": 0.058, "Ga 4p": 0.2}}, "ground_state": {"method": "r²SCAN", "program": "our DFT code", "energy_above_hull_meV_per_atom": 62, "magnetic_order": "none"}, "notes_on_the_results": {"notes": ["Within 1.5 eV of the Fermi level the density of states, per eV and atom and averaged over about 0.1 eV, is highest (1.35) at −1.20 eV. It stays above half of that from −2.43 to −0.53 eV, which reaches beyond those 1.5 eV. Within 1.5 eV of the Fermi level it is lowest (0.24) at +1.35 eV."]}, "run_times": {"this_property": ["Our DFT code, r²SCAN single point with density of states (13 atoms, 324 k-points, 1,600-point k-mesh for the density of states): 28 s on 16 vCPUs (AMD EPYC)."]}}